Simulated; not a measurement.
{"material": "amorphous SiO₂/largely crystalline HfO₂ with an oxide layer of 75% Gd and 25% Ca", "family": "dipole layers between amorphous silica and largely crystalline hafnia", "design": {"dopant": "Gd", "codopant": "Ca", "share": 25}, "added_cations_1e14_per_cm2": {"Ca": 1.81, "Gd": 5.44}, "method": "Learned potentials made this structure. NEP89 quenched the two films, and PET-MAD relaxed them, and then, with every mass set to 25 u, melted the middle of the stack at 5000 K, held it at 3200 K for 4.5 ps, cooled it to 1400 K in 9 ps and then to 100 K, and relaxed it. r²SCAN in VASP at 420 eV (PAW, Γ point, dipole correction) then relaxed it for up to 12 steps, towards 0.12 eV/Å. Atoms tagged 0 stayed where the potentials put them, and those tagged 2 moved as one body. A threshold shift is the vacuum step of a blank, which is the same stack with a layer of HfO₂, less this stack's. The learned potential is poor for open 4f shells, so it melted Y in place of Gd, and only the DFT relaxation tells the two apart. There Gd is trivalent, with its 4f electrons held in the core, so their levels are left out of the gap. Our DFT code has no PAW file of Eu, Gd or Yb with 4f in the core, so VASP calculated these cells. The undoped ones are our DFT code's.", "check_against_measurements": {"summary": "This method missed its check against measured shifts twice. At first, against the stack with no layer, only three of La, Al, Y, Mg and Sc had the right sign, where four were asked. The blank was brought in after that, and Ti, Ta, Sr and three lanthanides were tried, the last with Y standing in for them in the melt. Differences between layers were then 0.32 V off (root mean square), where 0.25 was allowed and predicting no change gives 0.44. Against the blank, ten of the 11 shifts were too negative, and two of the three measured as positive weren't reproduced. The most negative shift was about twice the largest reported for it, and for the four new elements with negative measured shifts, differences were no better than predicting none. So the check supports a large change's direction, and not its size. Most measured doses are unknown, and two values are inferred from abstracts. The other elements, and the gap, thickness and energy, are unchecked.", "properties": {"threshold shift": {"bar": "missed, with differences between layers 0.32 V off, where 0.25 was allowed and predicting no change gives 0.44, and two of three measured positive shifts not reproduced", "least_change_taken_as_resolved": "0.75 V"}}}, "limits": "There is no silicon channel, gate metal or fixed charge, and the layer was put at the interface by hand. The potentials have no explicit long-range electrostatics. PET-MAD's energies favour large dipoles more than r²SCAN's do, so it probably exaggerates differences between layers. The slab's free faces can set its gap. The melt's height is fixed by an assumed volume for each oxide, which the added thickness mostly repeats.", "zero_of_the_shifts": "The blank only adds HfO₂ to HfO₂, which should shift nothing, yet its vacuum step lies 0.26 ± 0.05 V from that of the stack with no layer, for an unknown cause. So the zero of these shifts is unsure by about that much, and those from the blank were mostly more negative than the measured ones.", "cells": 127, "threshold_shift_V": {"mean": -0.67, "standard_error": 0.079}, "added_thickness_angstrom": {"mean": 2.467, "standard_error": 0.025}, "slab_gap_r2SCAN_plus_HSE06_opening_eV": {"mean": 4.931, "standard_error": 0.065}, "energy_per_cation_from_crystalline_oxide_eV": {"mean": -0.268, "standard_error": 0.033}, "single_cells_shifts_V": [-0.31, -0.98, -1.49, -0.07, -1.09, 0.26, -1.63, -0.29, -0.56, -0.49, -0.13, -1.11, -2.36, -0.93, 0.21, -0.51, -0.1, -0.61, -0.15, 0.01, -1.7, -0.15, 0.36, -1.51, 0.71, -0.33, -0.41, -1.35, -0.47, -0.31, -0.51, -2.09, -1.25, -0.27, 0.92, -0.55, -1.49, 0.56, -0.83, 0.62, -0.94, -0.04, 0.06, -0.92, -1.16, -0.84, 0.07, 0.69, -3.03, 1.12, -1.12, -0.45, -1.99, -0.81, -0.11, -2.08, -1.03, -1.25, 0.8, -0.69, -1.45, -0.09, -1.17, -1.71, 0.81, 0.5, -0.76, -2.63, -1.68, 0.69, -1.24, 0.84, -1.21, -0.77, -0.02, -1.06, -0.19, -1.1, 0.4, -1.08, 0.87, 1.69, -1.48, -1.62, -0.63, -2.71, -0.55, 0.21, -0.61, -1.38, -0.26, -2.26, 0.01, -1.28, -1.56, 0.53, -0.33, -0.61, -0.38, -1.89, -1.36, 1.07, -0.1, -0.48, -0.05, -1.59, -1.85, -2.82, -0.67, -0.65, -1.06, -0.05, -1.74, -1.03, -0.48, 0.42, -0.83, -0.11, -1.21, -0.98, -0.9, -0.65, -1.77, -1.42, -0.69, -0.5, -0.35], "report": "Means over 127 cells, each ± its standard error. Learned potentials melted, quenched and relaxed them, and r²SCAN relaxed their middles further.\nLeft out: 1 because an atom of the melt reached an outer face.\nThreshold shift from the blank: −0.67 ± 0.08 V. Single cells scatter by 0.89 V, with quartiles of −1.24, −0.63 and −0.10 V.\nThat is a dipole of −0.25 ± 0.03 D for each added cation, counted positive where the hafnia's side is positive.\nFrom the stack with no layer, the shift would be −0.41 ± 0.08 V. The check against measurements didn't settle which zero is better.\nFormal ionic charges on the same atoms, with no electronic screening, would give −0.86 ± 0.31 V from the blank.\nNo measured shift was compared for Ca.\nMeasured with Gd alone, in other stacks: about −0.35 V from a cap of unknown dose, though +0.11 V without the gate's silicon overlayer (Caraveo-Frescas et al., Applied Physics Letters, 2012).\nCa: effective coordination number 4.8, with Ca–O bonds of 2.35 Å. Of its oxygens, 58% also bind Si and 47% Hf. Its depths have a standard deviation of 2.4 Å.\nGd: effective coordination number 5.3, with Gd–O bonds of 2.29 Å. Of its oxygens, 45% also bind Si and 60% Hf. Its depths have a standard deviation of 2.0 Å.\nAgainst the stack with no layer, Si–O–Si bridges change by −2.4 ± 0.2 a cell, and oxygens on just one Si by +4.9 ± 0.4. Against the blank, whose HfO₂ itself opens about two bridges, they change by −0.4 ± 0.2 and +0.8 ± 0.4.\nThickness added to the stack with no layer: +2.47 ± 0.02 Å. The melt was held 2.59 Å taller, by an assumed 35.8 Å³ for each added cation with its oxygen, so this thickness mostly repeats an input.\nGap of the whole slab: 4.93 ± 0.06 eV, against 5.09 in the blank. It is r²SCAN's mean of 3.88 eV, plus the 1.05 eV that HSE06 adds in 4 of the cells.\nIn r²SCAN the highest filled state lies 93% on O, with 29% in the two unmelted outer layers. In r²SCAN the lowest empty state lies 52% on Hf, 25% on O, 13% on Gd, 8% on Si, with 57% in the two unmelted outer layers. A state's shares are of its weight inside VASP's PAW spheres, and another division would give other shares.\nEnergy to take in a cation from CaO (space group 225, relaxed in r²SCAN in VASP) and Gd₂O₃ (space group 206, relaxed in r²SCAN in VASP): −0.27 ± 0.03 eV. It includes what the fast quench leaves in the glass.\nThe learned potential is poor for open 4f shells, so it melted Y in place of Gd, and only the DFT relaxation tells the two apart. The undoped ones are our DFT code's.\nr²SCAN's root mean square force on the melted atoms was 0.31 eV/Å before it relaxed them. The largest force left in a cell has a median of 0.17 eV/Å, and is at most 1.30.", "run_times": ["melt and quench of 2 cells with the learned potential PET-MAD, 64 runs (163 atoms): 2,271 to 5,568 s each on 4 vCPUs (AMD EPYC, Intel Xeon).", "r²SCAN relaxation in VASP, 127 runs (163 atoms): 936 to 10,244 s each on 16 vCPUs (AMD EPYC, Intel Xeon).", "HSE06 single point in VASP, 4 runs (163 atoms): 1,462 to 2,427 s each on 16 vCPUs (AMD EPYC, Intel Xeon)."]}